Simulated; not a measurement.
{"formula": "Ti3VC4", "space_group": "I4/mmm", "property": "plasma frequency and Fermi velocity", "method": {"name": "r²SCAN", "program": "The DFT code and BoltzTraP2 26.3.1", "known_error": "In our tests on 28 metals, its plasma frequencies missed the measured ones by 13% in the median and were mostly too high, most of all in the magnets Fe and FeSn, at 1.7 and 2.6 times the measured."}, "notes": ["BoltzTraP2 interpolated the bands from 288 irreducible k-points. The sums over the Fermi surface are at 300 K, without spin–orbit coupling. The plasma frequency is Drude's, unscreened. All electrons are taken to have one mean free path λ, which isn't calculated. Correlations that make electrons heavier are left out."], "caution": "The crystal's structure or ground state is in some doubt; see the notes after the results.", "values": {"plasma_frequency_eV": 4.36, "rms_fermi_velocity_1e5_m_per_s": 4.96, "resistivity_times_mean_free_path_1e-16_ohm_m2": 13.1, "lowest_plasma_frequency_eV": 4.32, "highest_plasma_frequency_eV": 4.45, "resistivity_times_mean_free_path_along_best_axis_1e-16_ohm_m2": 12.2, "resistivity_times_mean_free_path_along_worst_axis_1e-16_ohm_m2": 13.5}, "structure": {"cell": {"a": 4.28, "c": 8.551}, "sites": [["Ti", "2a", 0, 0, 0], ["Ti", "4d", 0, 0.5, 0.25], ["V", "2b", 0, 0, 0.5], ["C", "4c", 0, 0.5, 0], ["C", "4e", 0, 0, 0.2524]], "relaxed_in": "r²SCAN", "starting_structure": "a calculated one from the Alexandria database"}, "ground_state": {"method": "r²SCAN", "program": "dft", "energy_above_hull_meV_per_atom": 21, "magnetic_order": "none"}, "notes_on_the_results": {"notes": ["The plasma frequency is 4.32 eV in the ab plane and 4.45 along c, with a root mean square of 4.36. On their own k-mesh, these sums have 0.29 states per eV and atom at the Fermi level.", "The resistivity times λ is 13.5 × 10⁻¹⁶ Ω m² in the ab plane and 12.2 along c, with a harmonic mean of 13.1.", "The remaining notes are on the crystal's structure and ground state.", "Another structure of this formula, one from Alexandria in space group Cmmm, lies 7 meV per atom below the crystal."]}, "run_times": {"this_property": ["r²SCAN single point with band energies, 2 runs (8 atoms, 600 k-points): 10 s (bands at 100 k-points) and 16 s (bands at 288 k-points) on 4 vCPUs (AMD EPYC).", "r²SCAN single point with band energies (8 atoms, 600 k-points, bands at 320 k-points): 10 s on 16 vCPUs (AMD EPYC).", "BoltzTraP2, band interpolation and Boltzmann transport, 2 runs (8 atoms, 6 bands): 6 s (100 irreducible k-points) and 6 s (288 irreducible k-points) on 4 vCPUs (AMD EPYC).", "Together these used 5.2 vCPU-minutes."]}}